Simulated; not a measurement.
{"formula": "RhPt2Cu", "space_group": "P4/mmm", "property": "optical response and colour of a metal", "method": {"name": "r²SCAN", "program": "dft", "known_error": "In our tests on 21 metals, its reflectance near 633 nm missed the measured one by 4 percentage points in the median, but by 19 to 28 in copper, TiN and AuAl₂, and in an earlier test by 38 in VN."}, "notes": ["The spectrum is that of independent particles, without local fields or spin–orbit coupling. The free electrons' damping isn't calculated, but taken as 0.1 eV. The transitions between bands are smeared by 0.1 eV, and their lifetimes, which would smooth peaks and dips, are left out.", "A reflectance is a flat surface's at normal incidence, and the colour is that of its mirror reflection in daylight. They and ε are means over polarisations. The film is free-standing and has that mean ε, and the sunlight is AM1.5G. The sphere is far smaller than the wavelength, and a value for a range is a mean over photon energy.", "r²SCAN puts the filled d bands of Cu too high, so any transitions from them begin too low, in a true metal by some tenths of an eV.", "The lowest plasmon is taken as the first energy at which ε₁ rises through zero with an ε₂ under 2, or under 5 if that zero is sharp. The strongest peak of energy loss can lie far higher. Over 8 eV ε₁ often grazes zero, so the plasmon can be many eV wide, and another zero could have counted. Its energy hasn't been tested against measurement."], "structure": {"cell": {"a": 3.829, "c": 3.831}, "sites": [["Rh", "1a", 0, 0, 0], ["Pt", "2e", 0, 0.5, 0.5], ["Cu", "1c", 0.5, 0.5, 0]], "relaxed_in": "r²SCAN", "starting_structure": "a calculated one from the Alexandria database"}, "values": {"unscreened_plasma_energy_of_free_electrons_eV": 6.42, "least_unscreened_plasma_energy_over_polarisations_eV": 6.24, "polarisation_of_plasmon_and_onset": "none, as they are those of the mean ε", "lowest_plasmon_eV": 22.18, "interband_onset_eV": null, "reflectance_percent": {"450 nm": 70, "550 nm": 73, "633 nm": 74, "650 nm": 75}, "permittivity_at_633_nm": {"ε1": -19, "ε2": 22}, "interband_ε2": {"0.5 eV": 159, "0.75 eV": 99, "1 eV": 75, "1.25 eV": 43, "1.5 eV": 31, "2 eV": 21, "3 eV": 12, "5 eV": 4.5}, "plasmonic_quality_−ε1/ε2_at_633_nm": 0.88, "colour_CIELAB": {"L*": 88, "a*": 0, "b*": 2, "C*": 2}, "sunlight_absorbed_by_an_opaque_piece_percent": 22, "daylight_through_a_10_nm_film_percent": 17, "width_of_hyperbolic_range_eV": 0.0, "absorption_of_a_small_sphere_in_water_um2_per_um3": {"400 to 700 nm": 12, "700 to 1350 nm": 2.0}, "mean_interband_ε2_from_800_to_2500_nm": 74}, "ground_state": {"method": "r²SCAN", "program": "dft", "energy_above_hull_meV_per_atom": 40, "magnetic_order": "none"}, "notes_on_the_results": {"notes": ["The free electrons' plasma energy is 6.42 eV (6.5 across c and 6.2 along c). The mean ε₁ first rises through zero at 7.74 eV, but with an ε₂ of 3.0 that is too damped to count as a plasmon. With such a loss a zero counts only if its width is under a fifth of its energy, and this one's width is 3.11 eV. The lowest zero that is sharp, or has little loss, is the plasmon at 22.18 eV.", "The mean ε₂ of the transitions between bands is already over 1 at 0.3 eV, the lowest energy that is looked at, so no onset is given. A clear window, in which it stays under 1 just above the plasmon, is looked for only where the plasmon lies under 5 eV.", "At 633 nm, depending on the polarisation, it reflects 73% across c and 77% along c, a contrast of 4 points.", "The absorption of a small sphere of it in water has no strong, clear peak between 0.5 and 5 eV, but rises to 117 μm² per μm³ by 5 eV. The sphere's plasmon needs ε₁ near −3.5 and a small ε₂.", "From 6.88 eV to 7.12 eV, ε₁ is negative for one polarisation and positive for another. But to count as hyperbolic it has to be larger in size than ε₂ in both, and no such range is 0.05 eV wide. Within that stretch it comes nearest at 7.00 eV, where ε is −0.59 + 3.8i across c and 0.20 + 4.0i along c.", "The remaining notes are on the crystal's structure and ground state.", "The crystal lies 40 meV per atom above another structure of this formula, one from Alexandria in space group Cmmm."]}, "run_times": {"this_property": ["r²SCAN single point with independent-particle optics (4 atoms, 1,008 k-points, 252-point k-mesh for the optics, 71 bands, k·p interpolation between the k-points): 66 s on 4 vCPUs (Intel Xeon)."]}}